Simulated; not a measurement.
{"step": "CH3CC* → CH2CC* + H*", "face": "Mo(111)", "about": "Part of a network of reactions for the thermal atomic layer deposition of Mo on itself. The slab was cut from the crystal at rev-vdW-DF2's lattice (a = 3.149 Å), and is 9.7 Å thick, with its lowest 50% of atoms held. In rev-vdW-DF2 its surface energy is 8% above that of the lowest face that was tried, (110). In rev-vdW-DF2's tests of this slab with Cl, CO and an adatom, a finer k-mesh than the energies' moved an energy of adsorption by up to 0.03 eV (1.5%), a wider cell (where the site was the same) by 0.010 eV (0.6%), and more held layers by 0.06 eV (3.7%), where the percentages are of those energies' mean size.", "method": "Plane-wave PAW DFT in our DFT code. rev-vdW-DF2 made the structures and vibrations, from starts that learned potentials proposed, and r²SCAN+rVV10, optB88-vdW and RPBE are single points on those structures. optB88-vdW is close kin to rev-vdW-DF2, so their agreement shows little, and RPBE has no dispersion, so it binds large fragments too weakly. A star marks what is adsorbed. Each fragment is alone in its cell on a clean face, where a film that grows is crowded and rough. Energies are electronic, with no zero-point energy unless they say so. The slab is Mo84, with its lowest 42 atoms held, in a cell of 1.20 nm² by 25 Å, with a dipole correction. Its k-mesh is 2×2 shifted for structures and 3×3 shifted for energies, which are extrapolated from a Gaussian smearing of 0.2 eV. Each energy had a search for lower electronic states. rev-vdW-DF2's also tested for a magnet, and the other methods have spin only where it found one. Wavenumbers are with the slab held still, so by the reduced mass the stretch of a bond to one of its atoms is too low, by up to about half where that atom is much the lighter. Reactants and products are each at their lowest found, and apart, from runs that aren't among those timed here. Atoms count as bonded within 1.22 times the sum of their covalent radii plus 0.1 Å, and hollows of different stacking aren't told apart.", "search": "The learned potential PET-MAD began 18 scans and 40 guesses with the bonds half made, and refined the lowest, which it also tried at 24 other places. Another learned potential climbed from 32 copies of the lowest tops. DFT tried 1 of the lowest paths, and a lower one may exist. Moves between sites and conformers are taken to be faster than the step. One calculator jumped between all these structures, which is the likely cause of any warning on its trajectory's energy.", "known_errors": ["Against 15 barriers of small molecules on Ru, Rh, Ir and NiAl, derived from measurements (three are those of functionals that match molecular beams, one of them RPBE), the mean absolute error was 0.41 eV (46% of the mean size) in rev-vdW-DF2, 0.50 (55%) in r²SCAN+rVV10, 0.35 (39%) in optB88-vdW and 0.16 (18%) in RPBE. On average rev-vdW-DF2 put the 7 from the gas 0.56 eV (77%) too low, the 5 splittings on the surface 0.29 eV (31%) too low and the 3 recombinations 0.28 eV (22%) too high. In rev-vdW-DF2, 29 differences between them of over 0.2 eV (0.87 on average) were 58% off, and 86% had the right sign. So rev-vdW-DF2 missed our pass mark (0.2 eV and 25%, with differences under 50% off and 85% right in sign). RPBE met it. Trends between faces are barely tested. No measured case had a halogen, a precursor or a large ligand, or was on Mo or a silicide.", "A random 162 steps were searched again on PET-MAD alone, about three times as hard and from another seed. In rev-vdW-DF2 its top was over 0.1 eV lower (about 14% of a typical barrier) in 24, and that much higher in 11. Only 10 of the lower ones were converged saddles that lead to the products, and those were at most 0.5 eV lower.", "As a test of the program alone, VASP made r²SCAN+rVV10 single points on the same structures for 1099 steps of smaller fragments without spin. Its barriers differed from our DFT code's by a mean 0.004 eV (0.6% of their mean size), and by at most 0.03."], "outcome": "The top is a saddle that was converged on DFT's forces, with a negative curvature along its mode. DFT relaxations from its two sides gave the structures before and after it. Those could stop at 0.05 eV/Å, so either may be a shelf and no true minimum.", "top_above_the_reactants_eV": {"rev-vdW-DF2": 0.41, "r²SCAN+rVV10": 0.43, "optB88-vdW": 0.46, "RPBE": 0.47, "range": "0.06 eV, 14% of their mean size (0.05 eV without RPBE)"}, "reaction_energy_eV": {"rev-vdW-DF2": -0.35, "r²SCAN+rVV10": -0.41, "optB88-vdW": -0.37, "RPBE": -0.35, "range": "0.06 eV, 16% of their mean size (0.06 eV without RPBE)", "signs": "agree"}, "rates": {"about": "By transition-state theory, at kT/h over the highest in free energy of the top and the two sides, with no tunnelling, diffusion or count of equivalent paths. Where two fragments meet, a constant is per site, and is to be multiplied by both coverages. The adsorbate's atoms vibrate harmonically on a rigid slab, with imaginary modes and those under 50 cm⁻¹ raised to that, which understates the entropy of what is loosely bound.", "°C": [200, 300, 400], "forward": {"rev-vdW-DF2_zero_point_change_to_the_top_eV": -0.13, "rev-vdW-DF2_prefactor_over_the_top_at_300_°C_per_s": "2.8e+12", "log10_rate_constant_per_s": {"rev-vdW-DF2": [9.4, 10.0, 10.4], "r²SCAN+rVV10": [9.2, 9.8, 10.2], "optB88-vdW": [8.9, 9.6, 10.0], "RPBE": [8.8, 9.5, 10.0], "range": [0.6, 0.5, 0.4], "range_without_RPBE": [0.5, 0.4, 0.4]}}, "backward": {"rev-vdW-DF2_zero_point_change_to_the_top_eV": 0.0, "rev-vdW-DF2_prefactor_over_the_top_at_300_°C_per_s": "4.2e+12", "log10_rate_constant_per_s": {"rev-vdW-DF2": [4.4, 5.9, 6.9], "r²SCAN+rVV10": [3.6, 5.2, 6.3], "optB88-vdW": [3.8, 5.3, 6.4], "RPBE": [3.9, 5.4, 6.5], "range": [0.8, 0.7, 0.6], "range_without_RPBE": [0.8, 0.7, 0.6]}}}, "in_rev-vdW-DF2": {"apart": {"CH3CC*": "C to 4 Mo (×2); C to 1 Mo", "CH2CC*": "C to 4 Mo (×2); C to 1 Mo", "H*": "H to 2 Mo"}, "along_the_path": {"before": {"eV_against_the_top_on_the_structures_mesh": -0.4, "parting_C3–H5_Å": 1.14, "bonded": "C to 4 Mo (×2); C to 1 Mo"}, "top": {"eV_against_the_top_on_the_structures_mesh": 0.0, "parting_C3–H5_Å": 1.51, "bonded": "C to 4 Mo (×2); C to 1 Mo; H to 1 Mo"}, "after": {"eV_against_the_top_on_the_structures_mesh": -0.67, "parting_C3–H5_Å": 2.71, "bonded": "C to 4 Mo (×2); C to 1 Mo; H to 2 Mo"}}, "at_the_top": {"bonds_to_the_slab_Å": {"C1–Mo(s)": [2.13, 2.18, 2.21, 2.23], "C2–Mo(s)": [2.24, 2.38, 2.46, 2.48], "C3–Mo(s)": [2.3], "H5–Mo(s)": [1.88]}, "own_bonds_Å": {"C1–C2": 1.46, "C2–C3": 1.47, "C3–H4": 1.1, "C3–H6": 1.1}, "bader_charge_e": -1.71, "bader_charges_e": {"C1": -0.93, "C2": -0.52, "C3": -0.17, "H4": 0.05, "H5": -0.15, "H6": 0.03}, "work_function_eV": {"clean": 4.27, "with_it": 4.1}, "d_band_centre_of_the_bonded_atoms_when_clean_eV": -0.16, "largest_move_of_a_slab_atom_Å": 0.13, "wavenumbers_cm-1": "1055i 213 279 309 348 400 460 550 635 840 910 1000 1023 1159 1373 1506 2916 3007", "structure_Å": "C1 0.00 0.00 0.45; C2 1.32 0.49 0.82; C3 2.03 -0.24 1.88; H4 1.38 -0.73 2.63; H5 2.23 -1.61 1.27; H6 2.89 0.26 2.36; Mo(s) 0.94 -0.21 -1.50; Mo(s) -1.76 0.34 -0.69; Mo(s) 0.09 2.19 0.05; Mo(s) -0.73 -2.04 0.04; Mo(s) 2.63 1.81 -0.67; Mo(s) 3.36 -0.72 0.07"}}, "run_times": ["a search for a fragment's poses with the learned potential PET-MAD (90 atoms): 367 s on 16 vCPUs (Intel Xeon).", "a search for a step's saddles with the learned potential PET-MAD (90 atoms): 1,120 s on 16 vCPUs (Intel Xeon).", "rev-vdW-DF2 search for a saddle and its ends in our DFT code, with the learned potential PET-MAD choosing the steps (90 atoms): 828 s on 16 vCPUs (Intel Xeon).", "rev-vdW-DF2 relaxation of a slab in our DFT code (84 atoms): 71 s on 16 vCPUs (Intel Xeon).", "rev-vdW-DF2 single point on a slab in our DFT code, with a search for lower electronic states, 3 runs (84 to 90 atoms): 55 to 929 s each on 16 vCPUs (AMD EPYC, Intel Xeon).", "r²SCAN+rVV10 single point on a slab in our DFT code, with a search for lower electronic states, 2 runs (84 to 90 atoms): 183 to 836 s each on 16 vCPUs (AMD EPYC, Intel Xeon).", "optB88-vdW single point on a slab in our DFT code, with a search for lower electronic states, 2 runs (84 to 90 atoms): 81 to 148 s each on 16 vCPUs (Intel Xeon).", "RPBE single point on a slab in our DFT code, with a search for lower electronic states, 2 runs (84 to 90 atoms): 88 to 168 s each on 16 vCPUs (Intel Xeon).", "searches for saddles and their ends with a learned potential, and not DFT (90 atoms): 10 s on one shared H100.", "rev-vdW-DF2 force constants of an adsorbate by finite differences in our DFT code (90 atoms): 1,466 s on 16 vCPUs (Intel Xeon)."]}